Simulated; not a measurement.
{"formula": "Li2CaSiS4", "space_group": "I-42m", "property": "band gap", "method": {"name": "HSE06, without phonons or spin–orbit coupling, but for the values that name the coupling", "program": "dft", "known_error": "In our tests on 150 semiconductors to which it gave 1 to 4 eV, HSE06 missed the measured gap by 0.3 eV on average, and was up to about 1 eV too narrow in ionic ones."}, "notes": ["Coordinates of k are in the reciprocal axes of the conventional cell."], "values": {"band_gap_eV": 3.71, "gap_type": "direct", "valence_top_at": "zone-boundary point k = (0, 0, 1)", "conduction_bottom_at": "zone-boundary point k = (0, 0, 1)", "least_direct_gap_eV": 3.71, "band_gap_with_spin_orbit_eV": 3.7}, "structure": {"cell": {"a": 6.43, "c": 7.482}, "sites": [["Li", "4d", 0, 0.5, 0.25], ["Ca", "2a", 0, 0, 0], ["Si", "2b", 0, 0, 0.5], ["S", "8i", 0.1927, 0.1927, 0.339]], "relaxed_in": "r²SCAN", "starting_structure": "a calculated one, made by putting other elements into a structure from the Materials Project or the Crystallography Open Database and relaxing it with the learned potential PET-OMat"}, "ground_state": {"method": "r²SCAN", "program": "dft", "energy_above_hull_meV_per_atom": 9, "band_gap_eV": 3.08, "magnetic_order": "none"}, "notes_on_the_results": {"notes": ["The gap with spin–orbit coupling is HSE06's, less the 0.01 eV that the coupling takes from the gap in r²SCAN on this structure."]}, "run_times": {"this_property": ["HSE06 single point with band energies (8 atoms, 32 k-points, bands at 1 k-point): 5 s on 16 vCPUs (AMD EPYC).", "r²SCAN+SOC single point with band energies (8 atoms, 75 k-points, with a search for the band edges over many further k-points): 12 s on 16 vCPUs (AMD EPYC).", "Together these used 4.5 vCPU-minutes.", "Of these, the runs added for a study of the band edges with spin–orbit coupling (methods run: r²SCAN+SOC) used 3.2 vCPU-minutes.", "A calculation may also rest on runs that weren't added for it."]}}